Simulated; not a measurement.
{"formula": "CaGe2F6", "space_group": "C2/c", "property": "relaxed structure and formation energy", "method": {"name": "r²SCAN", "program": "dft", "known_error": "On oxides and halides in our tests, it missed measured formation enthalpies by 0.07 eV per atom and volumes by 1% on average. Its competing phases and elements may have used any of our builds. Put on one zero, their energies agreed within 0.13 meV per atom in nine of ten, but about one magnetic run in fifty ended in another state."}, "notes": ["The hull is built from a list of measured and predicted phases of these elements, in the same method. Most of those were relaxed by a learned potential and then loosely by DFT, which in a few left the potential's cell as it was.", "A label such as F1 counts that element's sites, in the structure's order.", "The formation energy is relative to fcc Ca, diamond Ge and F₂ molecules.", "The gap of a halide in r²SCAN is typically 25 to 35% too narrow, by our tests."], "caution": "Some of these results are doubtful; see the notes after them.", "values": {"formation_energy_eV_per_atom": -2.872, "energy_above_hull_meV_per_atom": 62, "cohesive_energy_eV_per_atom": 4.55, "band_gap_eV": 4.74, "gap_is_direct": false, "least_direct_gap_eV": 4.9, "density_g_per_cm3": 2.78, "volume_Å3_per_atom": 19.9, "magnetic_order": "none", "dimensions_of_bonding": 3, "is_polar": false, "nearest_neighbours_Å": {"Ge–F": 1.85, "Ca–F": 2.25}, "neighbours": {"Ca": "6 F (2 at 2.25 and 4 at 2.26 Å) [CaF₆ octahedron, angles 81 to 113°]", "Ge": "3 F (1 at 1.85 and 2 at 1.86 Å) [GeF₃ trigonal pyramid]", "F1": "1 Ge at 1.86 Å and 1 Ca at 2.26 Å", "F2": "1 Ge at 1.86 Å and 1 Ca at 2.26 Å", "F3": "1 Ge at 1.85 Å and 1 Ca at 2.25 Å"}, "shortest_distances_of_other_pairs_Å": {"Ge–Ge": 3.74, "Ca–Ge": 3.75}, "lowest_mixture_of_other_formulas": [{"formula": "CaGeF6", "space_group": "R-3", "share_of_atoms": 0.889, "formation_energy_eV_per_atom": -3.301, "structure_is_by_analogy": true}, {"formula": "Ge", "share_of_atoms": 0.111}], "energy_above_that_mixture_meV_per_atom": 62}, "structure": {"cell": {"a": 11.062, "b": 8.427, "c": 8.383, "beta": 113.55}, "sites": [["Ca", "4e", 0, 0.236, 0.25], ["Ge", "8f", 0.3259, 0.3306, 0.232], ["F", "8f", 0.1204, -0.0384, 0.7029], ["F", "8f", 0.1589, 0.3834, 0.2176], ["F", "8f", 0.1229, 0.2279, 0.5378]], "relaxed_in": "r²SCAN", "before_relaxation": {"source": "a calculated one from the Alexandria database", "space_group": "C2/c", "cell": {"a": 9.27, "b": 11.864, "c": 6.361, "beta": 122.61}, "sites": [["Ca", "4e", 0, 0.0945, 0.25], ["Ge", "8f", 0.1288, 0.3853, 0.1069], ["F", "8f", 0.124, 0.0673, 0.6916], ["F", "8f", 0.1374, 0.226, 0.1394], ["F", "8f", 0.1688, 0.3921, 0.4336]]}}, "notes_on_the_results": {"notes": ["DFT reaches this structure both by itself and after a learned potential has taken the relaxation's first steps. No distortion of lower symmetry was looked for, except any that an order of spins or orbitals brings, so the crystal may be unstable against one.", "The crystal's relaxation moved far from the starting structure.", "Through its 6 F, Ca shares corners with 6 Ge. Through its 3 F, Ge shares corners with 3 Ca.", "Another structure of this formula, one built by analogy in space group P-1, lies 27 meV per atom below the crystal. That structure has a formation energy of −2.900 eV per atom and 16.4 Å³ per atom, and is listed with 18 atoms in its primitive cell. On its own mesh of k-points, that structure's gap is 4.8 eV in r²SCAN.", "No moments survive from a start with parallel spins.", "The band gap is indirect, from Γ to a point near k = (0.91, 0.16, −0.45). The least direct gap lies at a point near k = (0, 0.67, 0). Here k is in the reciprocal axes of the conventional cell."]}, "run_times": {"relaxation_and_ground_state": ["The learned potential PET-MAD, first guess at the structure, which DFT may not use (18 atoms): 14 s on 4 vCPUs (AMD EPYC).", "r²SCAN single point, 2 runs (18 atoms, spin-polarised): 15 s (32 k-points) and 16 s (36 k-points) on 4 vCPUs (AMD EPYC).", "r²SCAN single point (18 atoms, 120 k-points): 9 s on 16 vCPUs (AMD EPYC).", "r²SCAN relaxation, 3 runs (18 atoms): from 6 s (36 k-points, 2 steps) to 29 s (3×3×3 k-mesh, 23 steps) on 16 vCPUs (AMD EPYC), summing to 60 s.", "r²SCAN relaxation (18 atoms, 18 k-points, 2 steps): 11 s on 4 vCPUs (AMD EPYC).", "r²SCAN single point with band energies, 4 runs (18 atoms, 36 k-points): from 7 s (bands at 25 k-points) to 11 s (bands at 43 k-points) on 16 vCPUs (AMD EPYC), summing to 35 s.", "r²SCAN single point with band energies (18 atoms, 36 k-points, bands at 15 k-points): 13 s on 4 vCPUs (AMD EPYC).", "Together these used 32 vCPU-minutes."]}}